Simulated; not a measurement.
{"formula": "Sr2V3O9", "space_group": "P2_1/c", "property": "magnetic ground state among collinear orders", "method": {"name": "r²SCAN+U (U = 1 eV on V)", "program": "dft", "known_error": "On oxides and halides with a U in our tests, it told rightly whether a magnet has a net moment or is an antiferromagnet in 158 of 184, missed measured ordered moments by 0.3 μB on average, and gave an order to 10 of 11 that really have none. Its competing phases and elements may have used one too. Put on one zero, their energies agreed within 0.13 meV per atom in nine of ten, but about one magnetic run in fifty ended in another state."}, "notes": ["The moments are spins alone, and a site's is that within a sphere whose radius is about 0.4 of its atom's shortest bond.", "A label such as V2 counts that element's sites, in the structure's order.", "A U can give moments to a compound with one d electron that really has none, as it does the metal SrVO₃, and VO₂, whose ions really pair."], "caution": "Some of these results are doubtful; see the notes after them.", "values": {"magnetic_order": "antiferromagnetic", "kind_of_order_is_decided_in_this_method": true, "net_moment_μB_per_formula_unit": 0.0, "site_moments_μB": {"V2": [0.71, -0.71], "O5": [0.1, -0.1]}, "list_of_orders": [{"order": "the ground state's order (spins opposed in none of the V2–V2 pairs at 3.65 Å, all at 6.28 Å and all at 8.70 Å)", "energy_meV_per_magnetic_atom": -3.7}, {"order": "spins opposed in none of the V2–V2 pairs at 3.65 Å, all at 6.28 Å and none at 8.70 Å", "energy_meV_per_magnetic_atom": -3.7}, {"order": "spins opposed in all of the V2–V2 pairs at 3.65 Å, all at 6.28 Å and none at 8.70 Å", "energy_meV_per_magnetic_atom": -3.0}, {"order": "spins opposed in all of the V2–V2 pairs at 3.65 Å, all at 6.28 Å and all at 8.70 Å", "energy_meV_per_magnetic_atom": -3.0}, {"order": "parallel spins", "energy_meV_per_magnetic_atom": 0}]}, "structure": {"cell": {"a": 6.96, "b": 16.252, "c": 7.291, "beta": 116.02}, "sites": [["Sr", "4e", 0.2479, 0.1254, 0.5004], ["Sr", "4e", 0.2497, 0.5483, 0.4968], ["V", "4e", 0.2492, 0.579, 0.9988], ["V", "4e", 0.25, 0.7445, 0.717], ["V", "4e", 0.2511, 0.1601, 0.0014], ["O", "4e", 0.0527, 0.2232, 0.8328], ["O", "4e", 0.0537, 0.5192, 0.8362], ["O", "4e", 0.1419, 0.0973, 0.1154], ["O", "4e", 0.1546, 0.6403, 0.1405], ["O", "4e", 0.2427, 0.7126, 0.4993], ["O", "4e", 0.3492, 0.6384, 0.8587], ["O", "4e", 0.3638, 0.0989, 0.8878], ["O", "4e", 0.4399, 0.518, 0.1626], ["O", "4e", 0.444, 0.2257, 0.1688]], "relaxed_in": "r²SCAN+U (U = 1 eV on V)", "starting_structure": "a calculated one from the Alexandria database"}, "ground_state": {"method": "r²SCAN+U", "program": "dft", "energy_above_hull_meV_per_atom": 0}, "notes_on_the_results": {"notes": ["By their coarse meshes of k-points, the list's energies can be several meV off.", "Spins are parallel out to 3.65 Å, and opposed in all of the V2–V2 pairs at 6.28 Å and in all at 6.96 Å. The spins form (100) layers 3.1 Å apart, two up and two down.", "This is the lowest state found from 14 collinear starts. The list's distances and energies, per magnetic atom, are from rougher runs with fewer k-points, on the structure relaxed from parallel spins. With the full k-points, and relaxed only where that promised a gain, this state lies 3.7 meV per magnetic atom below parallel spins. Relaxing this order promised next to no gain, so its structure is the one to which the parallel start relaxed. The list leaves out further states, from −1.5 up. The atoms that count as magnetic here are 1/3 of the V.", "The electrons with a U may settle in several states, and this is the lowest that a search found in this cell."]}}